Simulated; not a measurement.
{"formula": "CrPuO3", "space_group": "Pnma", "property": "magnetic ordering temperature, exchange couplings and magnons", "method": {"name": "r²SCAN linear response, with a classical Monte Carlo", "program": "The DFT code and UppASD 6.0.2", "known_error": "On insulators it came within a fifth of the measured ordering temperature for 10 of 16 in our first test, but within a quarter for only 3 of 11 in a second, where it gave 0.5 to 5 times the measured one."}, "notes": ["These values belong to the calculated collinear order, which may well not be the real one, and another order would have others.", "The spins are turned slightly, with all the electrons free to relax, and the energy is mapped on E = −Σ J e·e over pairs of unit vectors, so a positive J favours parallel spins.", "The response is on a k-mesh of 108 points, with 212 empty bands and a smearing of 0.05 eV.", "The response leaves out the U with which the crystal was relaxed.", "The Curie–Weiss temperature is much rougher than an ordering temperature, and can have the wrong sign where couplings compete.", "For Cr, Mn, Fe and Ni, r²SCAN's couplings are about 1.1 to 1.7 times too strong (judging by Alaei et al., arXiv:2504.15764). Classical spins order too low, which partly hides that in the temperature.", "The remaining notes are on the crystal's structure and ground state.", "In our tests on oxides, the gap in r²SCAN with a U missed measured ones by 0.5 eV on average, and was about as often too wide as too narrow.", "With spin–orbit coupling a gap in r²SCAN+U is usually too narrow, so it needn't be nearer the real one than the gap without.", "r²SCAN+U can choose the wrong magnetic order, or give one to a crystal that really has none."], "caution": "Some of these results are doubtful; see the notes after them.", "structure": {"cell": {"a": 5.473, "b": 7.703, "c": 5.454}, "sites": [["Cr", "4a", 0, 0, 0], ["Pu", "4c", 0.0335, 0.25, 0.4963], ["O", "4c", 0.4852, 0.25, 0.572], ["O", "8d", 0.2035, 0.5358, 0.7034]], "relaxed_in": "r²SCAN+U (U = 1 eV on Cr and 1 eV on Pu)", "starting_structure": "a calculated one from the Open Quantum Materials Database"}, "values": {"neel_temperature_K": null}, "ground_state": {"method": "r²SCAN+U", "program": "dft", "energy_above_hull_meV_per_atom": 0, "magnetic_order": "antiferromagnetic"}, "notes_on_the_results": {"notes": ["Because of the f moments of Pu, none of the figures below is given as a value.", "In this calculation it is an insulator. Its spins are Cr 2.89 and Pu 4.95 μB, with what they induce around them. Spin–orbit coupling is left out, and the functional describes the f moments of Pu badly, so what follows may be far from the truth.", "The chief couplings in meV, each with the first atom's number of such neighbours and how their spins lie: Cr–Pu −12.8 (2 at 3.20 Å, half opposed), −4.0 (2 at 3.33 Å, half opposed), −5.3 (2 at 3.36 Å, half opposed), +3.0 (2 at 3.50 Å, half opposed); Pu–Pu +0.25 (2 at 3.83 Å, opposed), +1.0 (2 at 3.87 Å, opposed); Cr–Cr −15.2 (2 at 3.86 Å, opposed), −9.3 (4 at 3.86 Å, opposed). They are chosen by strength, number and nearness, and the strongest left out is Pu–Pu −0.9 (2 at 3.89 Å, opposed).", "All of one atom's couplings add up to: Cr +70.7, Pu +6.55 meV. In such a sum each counts as positive where it favours this order. The model fades them out between 7 and 14 Å, and each sum is of the faded ones, though the chief couplings are given whole. Pairs that the crystal's symmetry relates have different couplings in this order, which no Heisenberg model on a rigid lattice would give. The couplings are therefore averaged, and then add up to: Cr +67.3, Pu +3.08 meV. In the model, parallel spins lie 51 meV per spin above this order, with the structure held.", "Cooled in UppASD, the model ends in a spiral or canted state, 3.3 meV per spin below this order. That gain is 15.9% of the cooled state's energy. In that state the Cr–Pu pairs at 3.20 Å that are parallel in this order have a mean cosine of −0.27, and the Cr–Pu pairs at 3.20 Å that are opposed in this order have a mean cosine of −0.27. That is for the averaged couplings. With those that were calculated, a small turn lowers this order's energy markedly, so a canted state or another order may lie lower.", "In a classical Monte Carlo (UppASD) the cooled state orders at 163 K, against 260 K in mean field. That state isn't the collinear order that was calculated. Couplings from small turns may not hold so far from the calculated order, so they suggest only that turning some spins would lower it. The Curie–Weiss temperature is −172 K for these classical spins.", "With the same couplings, quantum spins that all had one S would have mean-field and Curie–Weiss temperatures (S + 1)/S times as large as these classical ones. But the model's moments differ in size, and if the real spins do too, no such factor holds.", "The remaining notes are on the crystal's structure and ground state.", "The lowest calculated mixture of competing phases rests on the fitted energy of Cr, with which that metal's compounds are usually off by 0.1 eV for each of its atoms, and seldom by over 0.3. Alloys and other metal-rich compounds of Cr are left out in r²SCAN+U, and one of them might lower the mixture.", "The ground state's moments on plutonium are the spins alone, without the orbital moments that spin–orbit coupling brings. The real moments on plutonium, and their order, may be quite different, or they may vanish.", "In rougher runs, whose k-points may differ, another magnetic order lies only 0.6 meV per Cr or Pu atom above the one that is given, and has a gap in r²SCAN+U that is about 0.3 eV narrower.", "In its magnetic order, a distortion shifts atoms by up to 0.01 Å, which is averaged out in the structure that is given."]}, "run_times": {"this_property": ["r²SCAN single point (20 atoms, 72 k-points, spin-polarised, light settings): 40 s on 16 vCPUs (AMD EPYC).", "r²SCAN single point with exchange couplings (20 atoms, 108 k-points, spin-polarised): 20 min on 16 vCPUs (AMD EPYC).", "UppASD, classical Heisenberg Monte Carlo temperature scan with the model's ground state (8 spins and 1,628 couplings per cell, supercells of some thousands of spins): 32 s on 16 vCPUs (AMD EPYC).", "Together these used 5.6 vCPU-hours."]}}